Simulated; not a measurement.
{"material": "amorphous Ti₀.₇Al₀.₃O₁.₈₅ on 4H-SiC", "family": "amorphous insulators on GaN and silicon carbide", "design": {"channel": "4H-SiC", "host": "Ti", "guest": "Al", "share": 0.3, "nitrogen": 0}, "what": "one periodic stack of amorphous Ti₀.₇Al₀.₃O₁.₈₅ and 4H-SiC(0001), with two interfaces", "formula": "Al10Ti24C120H24O75Si120", "method": "Quenched from the melt with the learned potential PET-MAD, and partly relaxed in r²SCAN with the channel's inner planes held. The barriers use this stack's line-up, HSE06 edges for the channel, and dielectric-dependent PBE0 edges for the vibrating glass. The channel is two mirrored halves, whose backs are capped with hydrogen and face each other across a gap.", "check_against_measurements": {"summary": "Barriers for holes were compared with 18 photoemission values from three groups, mostly of simple oxides on GaN. A change of insulator within one group's values was 0.63 eV off, against 1.03 eV for predicting no change, but among the metal oxides alone it was hardly better than predicting no change. Barriers for electrons failed the same check (1.6 eV off, no better than no change), and oxynitrides, the interface's own dipole and the other properties are unchecked.", "properties": {"barrier for holes": {"bar": "missed, with an error in a change of 0.63 eV, where 0.5 was allowed and predicting no change gives 1.03", "least_change_taken_as_resolved": "0.65 eV"}}, "failed": {"barrier for electrons": "an error in a change of 1.63 eV, against a bar of 0.50 and 1.60 for predicting no change"}}, "known_limit": "Against 12 measured cases on GaN and SiC, ten of this method's conduction edges were within about 0.8 eV, as often high as low. MgO's was about 3 eV too low, and that of an oxide of Al and Ti 1.5 eV too high. So a change in the barrier for electrons between insulators was no better than predicting none.", "caveats": ["By our own rule, a cell is partly crystallised if its cations' strongest Bragg peak is over half a perfect crystal's. Glassy ones have 0.15 to 0.4 of it, and some lie between.", "The hybrid's gaps of these glasses can miss those of real films by about 2 eV either way. Silica's is 9.9 eV against a measured 8.9 (Afanas'ev and Stesmans, 2000), and MgO's barriers on GaN are 2.3 eV for holes and 0.1 for electrons, against a measured 1.2 and 2.8 (Supardan and colleagues, 2019)."], "why_null": "On GaN, this method put the conduction edge about 3 eV too low for MgO, and 1.5 eV too high for an oxide of Al and Ti, so it gives no barrier for electrons for insulators like those.", "quench_ps": 13.8, "partly_crystallised": false, "strongest_bragg_peak_of_the_cations": 0.259, "barriers_ev": {"electrons": null, "holes": 2.264}, "r2scan_gap_at_one_k_point_ev": 1.533, "largest_force_left_ev_angstrom": 0.11, "structure_from_learned_potential": {"lattice_angstrom": [[9.228, 5.328, 0.0], [-9.228, 5.328, 0.0], [0.0, 0.0, 42.516]], "sites_fractional": [["Si", 0.0003, 0.5053, 0.6455], ["Si", 0.1648, 0.8351, 0.6457], ["Si", 0.9963, 0.0, 0.6468], ["Si", 0.1668, 0.3363, 0.6432], ["Si", 0.333, 0.67, 0.6442], ["Si", 0.3335, 0.1713, 0.6427], ["Si", 0.498, 0.5026, 0.6446], ["Si", 0.6696, 0.8394, 0.644], ["Si", 0.5014, 0.0063, 0.6435], ["Si", 0.6616, 0.3313, 0.6463], ["Si", 0.8371, 0.6711, 0.6464], ["Si", 0.838, 0.1737, 0.6452], ["C", 0.1674, 0.6699, 0.6299], ["C", 0.3332, 0.0028, 0.6303], ["C", 0.1637, 0.1664, 0.63], ["C", 0.3331, 0.5039, 0.6293], ["C", 0.5008, 0.8376, 0.63], ["C", 0.5, 0.3375, 0.629], ["C", 0.668, 0.6701, 0.6314], ["C", 0.8345, 0.0045, 0.63], ["C", 0.6689, 0.1693, 0.63], ["C", 0.8306, 0.5006, 0.6312], ["C", 0.0002, 0.8371, 0.6301], ["C", 0.0018, 0.3393, 0.6297], ["Si", 0.1664, 0.6669, 0.5856], ["Si", 0.333, 0.0001, 0.5854], ["Si", 0.1655, 0.1659, 0.5855], ["Si", 0.3331, 0.5006, 0.5852], ["Si", 0.5002, 0.8342, 0.5853], ["Si", 0.5005, 0.3344, 0.5852], ["Si", 0.6673, 0.6671, 0.586], ["Si", 0.8337, 0.0008, 0.5856], ["Si", 0.6673, 0.1672, 0.5856], ["Si", 0.8326, 0.5, 0.5863], ["Si", 0.9999, 0.834, 0.5859], ["Si", 0.0001, 0.3346, 0.5854], ["C", 0.1667, 0.5, 0.5707], ["C", 0.3333, 0.8333, 0.5707], ["C", 0.1667, 1.0, 0.5707], ["C", 0.3333, 0.3333, 0.5707], ["C", 0.5, 0.6667, 0.5707], ["C", 0.5, 0.1667, 0.5707], ["C", 0.6667, 0.5, 0.5707], ["C", 0.8333, 0.8333, 0.5707], ["C", 0.6667, 1.0, 0.5707], ["C", 0.8333, 0.3333, 0.5707], ["C", 0.0, 0.6667, 0.5707], ["C", 0.0, 0.1667, 0.5707], ["Si", 0.1667, 0.5, 0.5261], ["Si", 0.3333, 0.8333, 0.5261], ["Si", 0.1667, 1.0, 0.5261], ["Si", 0.3333, 0.3333, 0.5261], ["Si", 0.5, 0.6667, 0.5261], ["Si", 0.5, 0.1667, 0.5261], ["Si", 0.6667, 0.5, 0.5261], ["Si", 0.8333, 0.8333, 0.5261], ["Si", 0.6667, 1.0, 0.5261], ["Si", 0.8333, 0.3333, 0.5261], ["Si", 0.0, 0.6667, 0.5261], ["Si", 0.0, 0.1667, 0.5261], ["C", 0.1667, 0.6667, 0.5113], ["C", 0.3333, 0.0, 0.5113], ["C", 0.1667, 0.1667, 0.5113], ["C", 0.3333, 0.5, 0.5113], ["C", 0.5, 0.8333, 0.5113], ["C", 0.5, 0.3333, 0.5113], ["C", 0.6667, 0.6667, 0.5113], ["C", 0.8333, 0.0, 0.5113], ["C", 0.6667, 0.1667, 0.5113], ["C", 0.8333, 0.5, 0.5113], ["C", 0.0, 0.8333, 0.5113], ["C", 0.0, 0.3333, 0.5113], ["Si", 0.1667, 0.6667, 0.4669], ["Si", 0.3333, 0.0, 0.4669], ["Si", 0.1667, 0.1667, 0.4669], ["Si", 0.3333, 0.5, 0.4669], ["Si", 0.5, 0.8333, 0.4669], ["Si", 0.5, 0.3333, 0.4669], ["Si", 0.6667, 0.6667, 0.4669], ["Si", 0.8333, 0.0, 0.4669], ["Si", 0.6667, 0.1667, 0.4669], ["Si", 0.8333, 0.5, 0.4669], ["Si", 0.0, 0.8333, 0.4669], ["Si", 0.0, 0.3333, 0.4669], ["C", 1.0, 0.5, 0.4522], ["C", 0.1667, 0.8333, 0.4522], ["C", 0.0, 0.0, 0.4522], ["C", 0.1667, 0.3333, 0.4522], ["C", 0.3333, 0.6667, 0.4522], ["C", 0.3333, 0.1667, 0.4522], ["C", 0.5, 0.5, 0.4522], ["C", 0.6667, 0.8333, 0.4522], ["C", 0.5, 1.0, 0.4522], ["C", 0.6667, 0.3333, 0.4522], ["C", 0.8333, 0.6667, 0.4522], ["C", 0.8333, 0.1667, 0.4522], ["Si", 1.0, 0.5, 0.4077], ["Si", 0.1667, 0.8333, 0.4077], ["Si", 0.0, 0.0, 0.4077], ["Si", 0.1667, 0.3333, 0.4077], ["Si", 0.3333, 0.6667, 0.4077], ["Si", 0.3333, 0.1667, 0.4077], ["Si", 0.5, 0.5, 0.4077], ["Si", 0.6667, 0.8333, 0.4077], ["Si", 0.5, 1.0, 0.4077], ["Si", 0.6667, 0.3333, 0.4077], ["Si", 0.8333, 0.6667, 0.4077], ["Si", 0.8333, 0.1667, 0.4077], ["C", 0.1667, 0.6667, 0.3928], ["C", 0.3333, 0.0, 0.3928], ["C", 0.1667, 0.1667, 0.3928], ["C", 0.3333, 0.5, 0.3928], ["C", 0.5, 0.8333, 0.3928], ["C", 0.5, 0.3333, 0.3928], ["C", 0.6667, 0.6667, 0.3928], ["C", 0.8333, 0.0, 0.3928], ["C", 0.6667, 0.1667, 0.3928], ["C", 0.8333, 0.5, 0.3928], ["C", 0.0, 0.8333, 0.3928], ["C", 0.0, 0.3333, 0.3928], ["H", 0.1667, 0.6667, 0.3677], ["H", 0.3333, 0.0, 0.3677], ["H", 0.1667, 0.1667, 0.3677], ["H", 0.3333, 0.5, 0.3677], ["H", 0.5, 0.8333, 0.3677], ["H", 0.5, 0.3333, 0.3677], ["H", 0.6667, 0.6667, 0.3677], ["H", 0.8333, 0.0, 0.3677], ["H", 0.6667, 0.1667, 0.3677], ["H", 0.8333, 0.5, 0.3677], ["H", 0.0, 0.8333, 0.3677], ["H", 0.0, 0.3333, 0.3677], ["Si", 0.0016, 0.496, 0.9995], ["Si", 0.1625, 0.8255, 0.0005], ["Si", 0.0029, 0.0011, 0.9994], ["Si", 0.1662, 0.3304, 0.0015], ["Si", 0.3305, 0.6632, 0.001], ["Si", 0.3323, 0.1666, 1.0], ["Si", 0.498, 0.4966, 0.0014], ["Si", 0.6634, 0.8282, 0.0001], ["Si", 0.5063, 0.0021, 0.9982], ["Si", 0.6636, 0.331, 0.0001], ["Si", 0.8284, 0.6664, 0.9988], ["Si", 0.835, 0.168, 0.999], ["C", 0.1649, 0.6619, 0.0161], ["C", 0.3343, 0.9982, 0.0127], ["C", 0.1675, 0.166, 0.0159], ["C", 0.3325, 0.4977, 0.0156], ["C", 0.4986, 0.8328, 0.0141], ["C", 0.4992, 0.3314, 0.0155], ["C", 0.6636, 0.6635, 0.0157], ["C", 0.832, 0.9986, 0.0133], ["C", 0.669, 0.1676, 0.0146], ["C", 0.8335, 0.4995, 0.0129], ["C", 0.9974, 0.8314, 0.0142], ["C", 0.9998, 0.3304, 0.0152], ["Si", 0.1661, 0.6656, 0.0596], ["Si", 0.3338, 0.9997, 0.0583], ["Si", 0.1669, 0.1665, 0.0596], ["Si", 0.3332, 0.4996, 0.0596], ["Si", 0.4997, 0.8336, 0.0588], ["Si", 0.4999, 0.333, 0.0595], ["Si", 0.6663, 0.6662, 0.0595], ["Si", 0.8331, 1.0, 0.0585], ["Si", 0.6672, 0.1668, 0.059], ["Si", 0.8336, 0.5002, 0.0584], ["Si", 0.9992, 0.8328, 0.0587], ["Si", 0.9997, 0.3327, 0.0593], ["C", 0.1667, 0.5, 0.0739], ["C", 0.3333, 0.8333, 0.0739], ["C", 0.1667, 1.0, 0.0739], ["C", 0.3333, 0.3333, 0.0739], ["C", 0.5, 0.6667, 0.0739], ["C", 0.5, 0.1667, 0.0739], ["C", 0.6667, 0.5, 0.0739], ["C", 0.8333, 0.8333, 0.0739], ["C", 0.6667, 1.0, 0.0739], ["C", 0.8333, 0.3333, 0.0739], ["C", 0.0, 0.6667, 0.0739], ["C", 0.0, 0.1667, 0.0739], ["Si", 0.1667, 0.5, 0.1184], ["Si", 0.3333, 0.8333, 0.1184], ["Si", 0.1667, 1.0, 0.1184], ["Si", 0.3333, 0.3333, 0.1184], ["Si", 0.5, 0.6667, 0.1184], ["Si", 0.5, 0.1667, 0.1184], ["Si", 0.6667, 0.5, 0.1184], ["Si", 0.8333, 0.8333, 0.1184], ["Si", 0.6667, 1.0, 0.1184], ["Si", 0.8333, 0.3333, 0.1184], ["Si", 0.0, 0.6667, 0.1184], ["Si", 0.0, 0.1667, 0.1184], ["C", 0.1667, 0.6667, 0.1333], ["C", 0.3333, 0.0, 0.1333], ["C", 0.1667, 0.1667, 0.1333], ["C", 0.3333, 0.5, 0.1333], ["C", 0.5, 0.8333, 0.1333], ["C", 0.5, 0.3333, 0.1333], ["C", 0.6667, 0.6667, 0.1333], ["C", 0.8333, 0.0, 0.1333], ["C", 0.6667, 0.1667, 0.1333], ["C", 0.8333, 0.5, 0.1333], ["C", 0.0, 0.8333, 0.1333], ["C", 0.0, 0.3333, 0.1333], ["Si", 0.1667, 0.6667, 0.1777], ["Si", 0.3333, 0.0, 0.1777], ["Si", 0.1667, 0.1667, 0.1777], ["Si", 0.3333, 0.5, 0.1777], ["Si", 0.5, 0.8333, 0.1777], ["Si", 0.5, 0.3333, 0.1777], ["Si", 0.6667, 0.6667, 0.1777], ["Si", 0.8333, 0.0, 0.1777], ["Si", 0.6667, 0.1667, 0.1777], ["Si", 0.8333, 0.5, 0.1777], ["Si", 0.0, 0.8333, 0.1777], ["Si", 0.0, 0.3333, 0.1777], ["C", 1.0, 0.5, 0.1923], ["C", 0.1667, 0.8333, 0.1923], ["C", 0.0, 0.0, 0.1923], ["C", 0.1667, 0.3333, 0.1923], ["C", 0.3333, 0.6667, 0.1923], ["C", 0.3333, 0.1667, 0.1923], ["C", 0.5, 0.5, 0.1923], ["C", 0.6667, 0.8333, 0.1923], ["C", 0.5, 1.0, 0.1923], ["C", 0.6667, 0.3333, 0.1923], ["C", 0.8333, 0.6667, 0.1923], ["C", 0.8333, 0.1667, 0.1923], ["Si", 1.0, 0.5, 0.2369], ["Si", 0.1667, 0.8333, 0.2369], ["Si", 0.0, 0.0, 0.2369], ["Si", 0.1667, 0.3333, 0.2369], ["Si", 0.3333, 0.6667, 0.2369], ["Si", 0.3333, 0.1667, 0.2369], ["Si", 0.5, 0.5, 0.2369], ["Si", 0.6667, 0.8333, 0.2369], ["Si", 0.5, 1.0, 0.2369], ["Si", 0.6667, 0.3333, 0.2369], ["Si", 0.8333, 0.6667, 0.2369], ["Si", 0.8333, 0.1667, 0.2369], ["C", 0.1667, 0.6667, 0.2517], ["C", 0.3333, 0.0, 0.2517], ["C", 0.1667, 0.1667, 0.2517], ["C", 0.3333, 0.5, 0.2517], ["C", 0.5, 0.8333, 0.2517], ["C", 0.5, 0.3333, 0.2517], ["C", 0.6667, 0.6667, 0.2517], ["C", 0.8333, 0.0, 0.2517], ["C", 0.6667, 0.1667, 0.2517], ["C", 0.8333, 0.5, 0.2517], ["C", 0.0, 0.8333, 0.2517], ["C", 0.0, 0.3333, 0.2517], ["H", 0.1667, 0.6667, 0.2769], ["H", 0.3333, 0.0, 0.2769], ["H", 0.1667, 0.1667, 0.2769], ["H", 0.3333, 0.5, 0.2769], ["H", 0.5, 0.8333, 0.2769], ["H", 0.5, 0.3333, 0.2769], ["H", 0.6667, 0.6667, 0.2769], ["H", 0.8333, 0.0, 0.2769], ["H", 0.6667, 0.1667, 0.2769], ["H", 0.8333, 0.5, 0.2769], ["H", 0.0, 0.8333, 0.2769], ["H", 0.0, 0.3333, 0.2769], ["Ti", 0.0243, 0.3729, 0.8263], ["O", 0.8567, 0.6849, 0.6846], ["O", 0.3516, 0.2248, 0.8542], ["Ti", 0.1675, 0.8806, 0.8913], ["O", 0.3722, 0.7274, 0.861], ["Al", 0.4906, 0.1678, 0.7081], ["O", 0.1775, 0.0415, 0.9069], ["O", 0.3162, 0.6414, 0.9628], ["O", 0.5202, 0.1802, 0.9091], ["Ti", 0.2734, 0.7058, 0.779], ["O", 0.6585, 0.4865, 0.9121], ["O", 0.4879, 0.2157, 0.7978], ["O", 0.8636, 0.1942, 0.6831], ["O", 0.9993, 0.6504, 0.9083], ["O", 0.6676, 0.2934, 0.8575], ["O", 0.4768, 0.6244, 0.914], ["O", 0.4793, 0.3242, 0.7319], ["O", 0.7903, 0.8572, 0.8507], ["O", 0.7089, 0.0875, 0.789], ["O", 0.7984, 0.5818, 0.8543], ["O", 0.1705, 0.7357, 0.7465], ["Ti", 0.0042, 0.6682, 0.7082], ["O", 0.4979, 0.0053, 0.6839], ["O", 0.1687, 0.3306, 0.9618], ["Ti", 0.1991, 0.3982, 0.7679], ["O", 0.8455, 0.1911, 0.9598], ["O", 0.3205, 0.3259, 0.9146], ["O", 0.0038, 0.5241, 0.6838], ["O", 0.3204, 0.3559, 0.793], ["O", 0.543, 0.0357, 0.8405], ["Al", 0.877, 0.8995, 0.7197], ["Ti", 0.4809, 0.1511, 0.866], ["Ti", 0.9869, 0.9365, 0.8217], ["O", 0.8808, 0.959, 0.7947], ["Ti", 0.1884, 0.2324, 0.8775], ["O", 0.3305, 0.1837, 0.9617], ["Ti", 0.5052, 0.8451, 0.7004], ["O", 0.042, 0.8227, 0.8556], ["O", 0.1817, 0.4963, 0.9155], ["Al", 0.0067, 0.3368, 0.9329], ["O", 0.8942, 0.0662, 0.7372], ["Al", 0.5826, 0.3146, 0.7634], ["O", 0.5355, 0.8721, 0.7432], ["Al", 0.1676, 0.1537, 0.939], ["O", 0.352, 0.688, 0.6833], ["O", 0.8673, 0.3667, 0.8091], ["Al", 0.33, 0.4967, 0.94], ["O", 0.0352, 0.3689, 0.7403], ["Al", 0.5497, 0.7292, 0.7694], ["O", 0.7999, 0.6672, 0.961], ["Ti", 0.1606, 0.6636, 0.9347], ["O", 0.5461, 0.0229, 0.9602], ["Ti", 0.6843, 0.6617, 0.8376], ["O", 0.3191, 0.0378, 0.7295], ["O", 0.1738, 0.3314, 0.6817], ["O", 0.0326, 0.1873, 0.9099], ["O", 0.876, 0.5779, 0.7395], ["Al", 0.5423, 0.0173, 0.7677], ["Ti", 0.8541, 0.0014, 0.8842], ["O", 0.6653, 0.8512, 0.6834], ["Ti", 0.8513, 0.4914, 0.8882], ["O", 0.1669, 0.0275, 0.7971], ["O", 0.3432, 0.1826, 0.6816], ["Al", 0.381, 0.8599, 0.8334], ["Ti", 0.0115, 0.2385, 0.7124], ["O", 0.685, 0.4823, 0.7796], ["O", 0.1485, 0.7895, 0.9635], ["O", 0.4855, 0.488, 0.9621], ["O", 0.7155, 0.0404, 0.9028], ["O", 0.7146, 0.7575, 0.7421], ["Ti", 0.1958, 0.9249, 0.756], ["O", 0.0335, 0.2478, 0.7948], ["O", 0.872, 0.1912, 0.849], ["O", 0.8483, 0.3367, 0.912], ["O", 0.1546, 0.8238, 0.6834], ["O", 0.1902, 0.7429, 0.8179], ["O", 0.9221, 0.7386, 0.8026], ["O", 0.1598, 0.5161, 0.7976], ["O", 0.5118, 0.5669, 0.8553], ["O", 0.3142, 0.9578, 0.8612], ["Ti", 0.516, 0.338, 0.9321], ["O", 0.3592, 0.5918, 0.7573], ["Ti", 0.7274, 0.195, 0.8292], ["O", 0.6325, 0.299, 0.6832], ["O", 0.0259, 0.0226, 0.9622], ["Ti", 0.6796, 0.1459, 0.9302], ["O", 0.8139, 0.8519, 0.9098], ["O", 0.5947, 0.1718, 0.7434], ["O", 0.4753, 0.4927, 0.6828], ["O", 0.9782, 0.999, 0.6851], ["Al", 0.8764, 0.1033, 0.777], ["Ti", 0.3248, 0.2076, 0.8096], ["O", 0.0147, 0.4834, 0.9613], ["Ti", 0.6805, 0.6971, 0.9333], ["O", 0.6407, 0.6798, 0.7976], ["Ti", 0.9991, 0.6634, 0.8327], ["O", 0.4563, 0.7863, 0.8003], ["O", 0.2008, 0.2716, 0.7358], ["O", 0.1967, 0.3874, 0.858], ["O", 0.9954, 0.5105, 0.8575], ["O", 0.3597, 0.9323, 0.7819], ["O", 0.0414, 0.0771, 0.8554], ["Ti", 0.3494, 0.333, 0.706], ["O", 0.639, 0.3176, 0.9616], ["Ti", 0.8003, 0.6607, 0.7651], ["Ti", 0.3657, 0.5763, 0.8761], ["O", 0.0013, 0.8573, 0.7397], ["O", 0.6523, 0.8066, 0.962], ["O", 0.2766, 0.8152, 0.9116]]}, "structure_after_r2scan": {"lattice_angstrom": [[9.228, 5.328, 0.0], [-9.228, 5.328, 0.0], [0.0, 0.0, 42.516]], "sites_fractional": [["Si", 0.0004, 0.5035, 0.6449], ["Si", 0.1651, 0.8334, 0.6454], ["Si", 0.9959, 0.9981, 0.6466], ["Si", 0.1673, 0.3348, 0.643], ["Si", 0.3328, 0.6682, 0.644], ["Si", 0.3333, 0.1694, 0.6427], ["Si", 0.4979, 0.5005, 0.6445], ["Si", 0.6687, 0.8377, 0.6437], ["Si", 0.5013, 0.0048, 0.6435], ["Si", 0.6617, 0.3293, 0.6462], ["Si", 0.8369, 0.6687, 0.6458], ["Si", 0.8385, 0.1723, 0.6451], ["C", 0.1675, 0.6686, 0.6297], ["C", 0.3331, 0.0013, 0.6303], ["C", 0.1638, 0.1649, 0.6301], ["C", 0.3335, 0.5027, 0.6294], ["C", 0.5003, 0.8361, 0.6298], ["C", 0.5, 0.3357, 0.6291], ["C", 0.6679, 0.6685, 0.6315], ["C", 0.8342, 0.0029, 0.6301], ["C", 0.6692, 0.1679, 0.63], ["C", 0.8303, 0.4986, 0.6311], ["C", 0.0002, 0.8355, 0.6301], ["C", 0.0023, 0.338, 0.6296], ["Si", 0.1666, 0.6667, 0.5855], ["Si", 0.333, 0.9999, 0.5854], ["Si", 0.1655, 0.1655, 0.5855], ["Si", 0.333, 0.5004, 0.5851], ["Si", 0.5001, 0.8341, 0.5852], ["Si", 0.5004, 0.3341, 0.5853], ["Si", 0.6672, 0.6668, 0.5859], ["Si", 0.8336, 0.0005, 0.5856], ["Si", 0.6675, 0.1669, 0.5856], ["Si", 0.8324, 0.4994, 0.5862], ["Si", 0.0, 0.8338, 0.5858], ["Si", 0.0003, 0.3344, 0.5854], ["C", 0.1667, 0.5, 0.5707], ["C", 0.3333, 0.8333, 0.5707], ["C", 0.1667, 1.0, 0.5707], ["C", 0.3333, 0.3333, 0.5707], ["C", 0.5, 0.6667, 0.5707], ["C", 0.5, 0.1667, 0.5707], ["C", 0.6667, 0.5, 0.5707], ["C", 0.8333, 0.8333, 0.5707], ["C", 0.6667, 1.0, 0.5707], ["C", 0.8333, 0.3333, 0.5707], ["C", 0.0, 0.6667, 0.5707], ["C", 0.0, 0.1667, 0.5707], ["Si", 0.1667, 0.5, 0.5261], ["Si", 0.3333, 0.8333, 0.5261], ["Si", 0.1667, 1.0, 0.5261], ["Si", 0.3333, 0.3333, 0.5261], ["Si", 0.5, 0.6667, 0.5261], ["Si", 0.5, 0.1667, 0.5261], ["Si", 0.6667, 0.5, 0.5261], ["Si", 0.8333, 0.8333, 0.5261], ["Si", 0.6667, 1.0, 0.5261], ["Si", 0.8333, 0.3333, 0.5261], ["Si", 0.0, 0.6667, 0.5261], ["Si", 0.0, 0.1667, 0.5261], ["C", 0.1667, 0.6667, 0.5113], ["C", 0.3333, 0.0, 0.5113], ["C", 0.1667, 0.1667, 0.5113], ["C", 0.3333, 0.5, 0.5113], ["C", 0.5, 0.8333, 0.5113], ["C", 0.5, 0.3333, 0.5113], ["C", 0.6667, 0.6667, 0.5113], ["C", 0.8333, 0.0, 0.5113], ["C", 0.6667, 0.1667, 0.5113], ["C", 0.8333, 0.5, 0.5113], ["C", 0.0, 0.8333, 0.5113], ["C", 0.0, 0.3333, 0.5113], ["Si", 0.1667, 0.6667, 0.4669], ["Si", 0.3333, 0.0, 0.4669], ["Si", 0.1667, 0.1667, 0.4669], ["Si", 0.3333, 0.5, 0.4669], ["Si", 0.5, 0.8333, 0.4669], ["Si", 0.5, 0.3333, 0.4669], ["Si", 0.6667, 0.6667, 0.4669], ["Si", 0.8333, 0.0, 0.4669], ["Si", 0.6667, 0.1667, 0.4669], ["Si", 0.8333, 0.5, 0.4669], ["Si", 0.0, 0.8333, 0.4669], ["Si", 0.0, 0.3333, 0.4669], ["C", 1.0, 0.5, 0.4522], ["C", 0.1667, 0.8333, 0.4522], ["C", 0.0, 0.0, 0.4522], ["C", 0.1667, 0.3333, 0.4522], ["C", 0.3333, 0.6667, 0.4522], ["C", 0.3333, 0.1667, 0.4522], ["C", 0.5, 0.5, 0.4522], ["C", 0.6667, 0.8333, 0.4522], ["C", 0.5, 1.0, 0.4522], ["C", 0.6667, 0.3333, 0.4522], ["C", 0.8333, 0.6667, 0.4522], ["C", 0.8333, 0.1667, 0.4522], ["Si", 1.0, 0.5, 0.4077], ["Si", 0.1667, 0.8333, 0.4077], ["Si", 0.0, 0.0, 0.4077], ["Si", 0.1667, 0.3333, 0.4077], ["Si", 0.3333, 0.6667, 0.4077], ["Si", 0.3333, 0.1667, 0.4077], ["Si", 0.5, 0.5, 0.4077], ["Si", 0.6667, 0.8333, 0.4077], ["Si", 0.5, 1.0, 0.4077], ["Si", 0.6667, 0.3333, 0.4077], ["Si", 0.8333, 0.6667, 0.4077], ["Si", 0.8333, 0.1667, 0.4077], ["C", 0.1667, 0.6667, 0.3928], ["C", 0.3333, 0.0, 0.3928], ["C", 0.1667, 0.1667, 0.3928], ["C", 0.3333, 0.5, 0.3928], ["C", 0.5, 0.8333, 0.3928], ["C", 0.5, 0.3333, 0.3928], ["C", 0.6667, 0.6667, 0.3928], ["C", 0.8333, 0.0, 0.3928], ["C", 0.6667, 0.1667, 0.3928], ["C", 0.8333, 0.5, 0.3928], ["C", 0.0, 0.8333, 0.3928], ["C", 0.0, 0.3333, 0.3928], ["H", 0.1667, 0.6667, 0.3677], ["H", 0.3333, 0.0, 0.3677], ["H", 0.1667, 0.1667, 0.3677], ["H", 0.3333, 0.5, 0.3677], ["H", 0.5, 0.8333, 0.3677], ["H", 0.5, 0.3333, 0.3677], ["H", 0.6667, 0.6667, 0.3677], ["H", 0.8333, 0.0, 0.3677], ["H", 0.6667, 0.1667, 0.3677], ["H", 0.8333, 0.5, 0.3677], ["H", 0.0, 0.8333, 0.3677], ["H", 0.0, 0.3333, 0.3677], ["Si", 0.0008, 0.4951, 0.9998], ["Si", 0.1629, 0.825, 1.0], ["Si", 0.0032, 0.0006, 0.999], ["Si", 0.1657, 0.3297, 0.0015], ["Si", 0.3303, 0.6628, 0.0005], ["Si", 0.3326, 0.1663, 0.0001], ["Si", 0.4983, 0.497, 0.0012], ["Si", 0.6636, 0.8285, 0.0002], ["Si", 0.5059, 0.0012, 0.9982], ["Si", 0.6632, 0.3299, 0.0001], ["Si", 0.8283, 0.6657, 0.9987], ["Si", 0.8347, 0.1669, 0.9993], ["C", 0.1649, 0.6619, 0.0157], ["C", 0.334, 0.9975, 0.0124], ["C", 0.1673, 0.1655, 0.0157], ["C", 0.3324, 0.4974, 0.0152], ["C", 0.4983, 0.832, 0.0139], ["C", 0.4994, 0.3315, 0.0153], ["C", 0.6639, 0.6636, 0.0155], ["C", 0.8326, 0.9982, 0.0132], ["C", 0.6687, 0.1668, 0.0146], ["C", 0.8329, 0.4988, 0.0127], ["C", 0.998, 0.8309, 0.0137], ["C", 0.9996, 0.3298, 0.0152], ["Si", 0.1662, 0.6656, 0.0595], ["Si", 0.3336, 0.9995, 0.0583], ["Si", 0.1668, 0.1664, 0.0595], ["Si", 0.3331, 0.4995, 0.0595], ["Si", 0.4995, 0.8333, 0.0588], ["Si", 0.4998, 0.3331, 0.0594], ["Si", 0.6662, 0.6661, 0.0594], ["Si", 0.8332, 0.9998, 0.0585], ["Si", 0.6671, 0.1666, 0.059], ["Si", 0.8334, 0.5001, 0.0584], ["Si", 0.9993, 0.8327, 0.0586], ["Si", 0.9997, 0.3325, 0.0594], ["C", 0.1667, 0.5, 0.0739], ["C", 0.3333, 0.8333, 0.0739], ["C", 0.1667, 1.0, 0.0739], ["C", 0.3333, 0.3333, 0.0739], ["C", 0.5, 0.6667, 0.0739], ["C", 0.5, 0.1667, 0.0739], ["C", 0.6667, 0.5, 0.0739], ["C", 0.8333, 0.8333, 0.0739], ["C", 0.6667, 1.0, 0.0739], ["C", 0.8333, 0.3333, 0.0739], ["C", 0.0, 0.6667, 0.0739], ["C", 0.0, 0.1667, 0.0739], ["Si", 0.1667, 0.5, 0.1184], ["Si", 0.3333, 0.8333, 0.1184], ["Si", 0.1667, 1.0, 0.1184], ["Si", 0.3333, 0.3333, 0.1184], ["Si", 0.5, 0.6667, 0.1184], ["Si", 0.5, 0.1667, 0.1184], ["Si", 0.6667, 0.5, 0.1184], ["Si", 0.8333, 0.8333, 0.1184], ["Si", 0.6667, 1.0, 0.1184], ["Si", 0.8333, 0.3333, 0.1184], ["Si", 0.0, 0.6667, 0.1184], ["Si", 0.0, 0.1667, 0.1184], ["C", 0.1667, 0.6667, 0.1333], ["C", 0.3333, 0.0, 0.1333], ["C", 0.1667, 0.1667, 0.1333], ["C", 0.3333, 0.5, 0.1333], ["C", 0.5, 0.8333, 0.1333], ["C", 0.5, 0.3333, 0.1333], ["C", 0.6667, 0.6667, 0.1333], ["C", 0.8333, 0.0, 0.1333], ["C", 0.6667, 0.1667, 0.1333], ["C", 0.8333, 0.5, 0.1333], ["C", 0.0, 0.8333, 0.1333], ["C", 0.0, 0.3333, 0.1333], ["Si", 0.1667, 0.6667, 0.1777], ["Si", 0.3333, 0.0, 0.1777], ["Si", 0.1667, 0.1667, 0.1777], ["Si", 0.3333, 0.5, 0.1777], ["Si", 0.5, 0.8333, 0.1777], ["Si", 0.5, 0.3333, 0.1777], ["Si", 0.6667, 0.6667, 0.1777], ["Si", 0.8333, 0.0, 0.1777], ["Si", 0.6667, 0.1667, 0.1777], ["Si", 0.8333, 0.5, 0.1777], ["Si", 0.0, 0.8333, 0.1777], ["Si", 0.0, 0.3333, 0.1777], ["C", 1.0, 0.5, 0.1923], ["C", 0.1667, 0.8333, 0.1923], ["C", 0.0, 0.0, 0.1923], ["C", 0.1667, 0.3333, 0.1923], ["C", 0.3333, 0.6667, 0.1923], ["C", 0.3333, 0.1667, 0.1923], ["C", 0.5, 0.5, 0.1923], ["C", 0.6667, 0.8333, 0.1923], ["C", 0.5, 1.0, 0.1923], ["C", 0.6667, 0.3333, 0.1923], ["C", 0.8333, 0.6667, 0.1923], ["C", 0.8333, 0.1667, 0.1923], ["Si", 1.0, 0.5, 0.2369], ["Si", 0.1667, 0.8333, 0.2369], ["Si", 0.0, 0.0, 0.2369], ["Si", 0.1667, 0.3333, 0.2369], ["Si", 0.3333, 0.6667, 0.2369], ["Si", 0.3333, 0.1667, 0.2369], ["Si", 0.5, 0.5, 0.2369], ["Si", 0.6667, 0.8333, 0.2369], ["Si", 0.5, 1.0, 0.2369], ["Si", 0.6667, 0.3333, 0.2369], ["Si", 0.8333, 0.6667, 0.2369], ["Si", 0.8333, 0.1667, 0.2369], ["C", 0.1667, 0.6667, 0.2517], ["C", 0.3333, 0.0, 0.2517], ["C", 0.1667, 0.1667, 0.2517], ["C", 0.3333, 0.5, 0.2517], ["C", 0.5, 0.8333, 0.2517], ["C", 0.5, 0.3333, 0.2517], ["C", 0.6667, 0.6667, 0.2517], ["C", 0.8333, 0.0, 0.2517], ["C", 0.6667, 0.1667, 0.2517], ["C", 0.8333, 0.5, 0.2517], ["C", 0.0, 0.8333, 0.2517], ["C", 0.0, 0.3333, 0.2517], ["H", 0.1667, 0.6667, 0.2769], ["H", 0.3333, 0.0, 0.2769], ["H", 0.1667, 0.1667, 0.2769], ["H", 0.3333, 0.5, 0.2769], ["H", 0.5, 0.8333, 0.2769], ["H", 0.5, 0.3333, 0.2769], ["H", 0.6667, 0.6667, 0.2769], ["H", 0.8333, 0.0, 0.2769], ["H", 0.6667, 0.1667, 0.2769], ["H", 0.8333, 0.5, 0.2769], ["H", 0.0, 0.8333, 0.2769], ["H", 0.0, 0.3333, 0.2769], ["Ti", 0.0326, 0.3745, 0.8268], ["O", 0.8577, 0.6785, 0.6842], ["O", 0.3657, 0.2369, 0.855], ["Ti", 0.1873, 0.9016, 0.8885], ["O", 0.3821, 0.7379, 0.8597], ["Al", 0.4937, 0.1656, 0.7081], ["O", 0.1873, 0.0552, 0.9063], ["O", 0.3151, 0.6406, 0.9623], ["O", 0.5225, 0.1769, 0.9084], ["Ti", 0.2798, 0.7003, 0.7794], ["O", 0.6564, 0.4789, 0.911], ["O", 0.4934, 0.2162, 0.7987], ["O", 0.8655, 0.1927, 0.683], ["O", 0.9788, 0.6212, 0.9111], ["O", 0.6816, 0.2983, 0.8572], ["O", 0.4772, 0.6268, 0.9136], ["O", 0.4792, 0.3189, 0.732], ["O", 0.804, 0.8625, 0.8506], ["O", 0.716, 0.0856, 0.7889], ["O", 0.8014, 0.5814, 0.8537], ["O", 0.1836, 0.7388, 0.7475], ["Ti", 0.0046, 0.6662, 0.7066], ["O", 0.4976, 0.0028, 0.6839], ["O", 0.1671, 0.3283, 0.9615], ["Ti", 0.2034, 0.3936, 0.7675], ["O", 0.8451, 0.1886, 0.9599], ["O", 0.3234, 0.331, 0.9151], ["O", 0.0042, 0.5204, 0.6834], ["O", 0.3248, 0.351, 0.7927], ["O", 0.5543, 0.0387, 0.8412], ["Al", 0.8875, 0.9037, 0.7208], ["Ti", 0.4949, 0.1599, 0.865], ["Ti", 0.9923, 0.9354, 0.8218], ["O", 0.8887, 0.9576, 0.794], ["Ti", 0.1977, 0.2362, 0.8776], ["O", 0.3322, 0.1853, 0.9616], ["Ti", 0.5036, 0.8417, 0.7005], ["O", 0.0455, 0.8193, 0.8577], ["O", 0.1778, 0.4945, 0.9157], ["Al", 0.0049, 0.3351, 0.9335], ["O", 0.8992, 0.0672, 0.7374], ["Al", 0.5826, 0.3106, 0.7637], ["O", 0.5395, 0.8691, 0.7432], ["Al", 0.169, 0.1576, 0.9396], ["O", 0.3514, 0.6857, 0.6831], ["O", 0.8741, 0.3636, 0.8087], ["Al", 0.3296, 0.4977, 0.9394], ["O", 0.0414, 0.3701, 0.7399], ["Al", 0.5557, 0.7258, 0.7694], ["O", 0.7982, 0.6653, 0.9608], ["Ti", 0.151, 0.6579, 0.9344], ["O", 0.5445, 0.0201, 0.9601], ["Ti", 0.6925, 0.6669, 0.8381], ["O", 0.3254, 0.0344, 0.7307], ["O", 0.1755, 0.3291, 0.6816], ["O", 0.032, 0.1851, 0.9093], ["O", 0.8928, 0.5846, 0.7409], ["Al", 0.5498, 0.0154, 0.7676], ["Ti", 0.8607, 0.0041, 0.8856], ["O", 0.6612, 0.8482, 0.6831], ["Ti", 0.8395, 0.48, 0.8887], ["O", 0.1745, 0.0254, 0.7976], ["O", 0.3431, 0.1784, 0.6819], ["Al", 0.3895, 0.8678, 0.8306], ["Ti", 0.014, 0.2383, 0.7119], ["O", 0.6888, 0.4812, 0.7778], ["O", 0.151, 0.7907, 0.9625], ["O", 0.4883, 0.4911, 0.9615], ["O", 0.7183, 0.0364, 0.9027], ["O", 0.7237, 0.7579, 0.742], ["Ti", 0.2017, 0.9223, 0.7574], ["O", 0.0407, 0.2478, 0.7947], ["O", 0.8829, 0.1911, 0.849], ["O", 0.8438, 0.3262, 0.9121], ["O", 0.1566, 0.8218, 0.6834], ["O", 0.193, 0.7386, 0.8179], ["O", 0.9311, 0.7388, 0.8032], ["O", 0.1676, 0.5129, 0.7977], ["O", 0.5183, 0.5744, 0.8551], ["O", 0.3223, 0.9719, 0.8572], ["Ti", 0.515, 0.3343, 0.9325], ["O", 0.366, 0.5873, 0.7569], ["Ti", 0.7383, 0.1945, 0.8291], ["O", 0.633, 0.297, 0.6832], ["O", 0.027, 0.022, 0.9618], ["Ti", 0.6798, 0.1412, 0.9306], ["O", 0.8141, 0.8492, 0.9098], ["O", 0.5971, 0.1693, 0.7437], ["O", 0.4762, 0.489, 0.6828], ["O", 0.9785, 0.9951, 0.685], ["Al", 0.8842, 0.1031, 0.7772], ["Ti", 0.3289, 0.2058, 0.8107], ["O", 0.0138, 0.481, 0.9615], ["Ti", 0.6787, 0.6971, 0.9341], ["O", 0.6508, 0.6812, 0.7976], ["Ti", 0.0048, 0.6608, 0.8341], ["O", 0.4636, 0.7808, 0.8], ["O", 0.201, 0.2655, 0.7357], ["O", 0.2062, 0.393, 0.8582], ["O", 0.9995, 0.5082, 0.8573], ["O", 0.3721, 0.9329, 0.7848], ["O", 0.0594, 0.083, 0.854], ["Ti", 0.3508, 0.3302, 0.7059], ["O", 0.6388, 0.3148, 0.9614], ["Ti", 0.8091, 0.6616, 0.7656], ["Ti", 0.3721, 0.5857, 0.8753], ["O", 0.0113, 0.8615, 0.7404], ["O", 0.6523, 0.8086, 0.9619], ["O", 0.2622, 0.8039, 0.9078]]}, "definitions": "The barrier for holes is the channel's valence edge less the insulator's, and that for electrons is the insulator's conduction edge less the channel's. By our own rule, the glass's valence edge passes over one filled level for every 20 anions, which in oxides usually puts it 0.2 to 0.7 eV under the highest, and with nitrogen can put it further. Its conduction edge passes over up to as many empty levels that are spread over fewer than ten atoms.", "run_times": ["r²SCAN and HSE06 on the channel's crystal (8 atoms): 8 s on 16 vCPUs (Intel Xeon).", "melt, quench and vibrations of the glass with PET-MAD, 6 runs (114 atoms): 1,011 to 3,259 s each on 4 vCPUs (AMD EPYC, Intel Xeon).", "r²SCAN relaxation of the glass in the DFT code, 6 runs (114 atoms): 155 to 1,145 s each on 16 vCPUs (AMD EPYC, Intel Xeon).", "levels of the glass in the DFT code, once with HSE06 and twice with dielectric-dependent PBE0, 6 runs (114 atoms): 428 to 789 s each on 16 vCPUs (AMD EPYC, Intel Xeon).", "melt and quench of the insulator on the channel with PET-MAD, 10 runs (277 atoms): 610 to 2,053 s each on 16 vCPUs (AMD EPYC, Intel Xeon).", "r²SCAN relaxation of the stack in the DFT code, 10 runs (373 atoms): 211 to 459 s each on 16 vCPUs (AMD EPYC, Intel Xeon)."]}